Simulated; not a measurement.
{"formula": "Nb14MoZn", "space_group": "P4/mmm", "property": "optical response and colour of a metal", "method": {"name": "r²SCAN", "program": "dft", "known_error": "In our tests on 21 metals, its reflectance near 633 nm missed the measured one by 4 percentage points in the median, but by 19 to 28 in copper, TiN and AuAl₂, and in an earlier test by 38 in VN."}, "notes": ["The spectrum is that of independent particles, without local fields or spin–orbit coupling. The free electrons' damping isn't calculated, but taken as 0.1 eV. The transitions between bands are smeared by 0.1 eV, and their lifetimes, which would smooth peaks and dips, are left out.", "A reflectance is a flat surface's at normal incidence, and the colour is that of its mirror reflection in daylight. They and ε are means over polarisations. The film is free-standing and has that mean ε, and the sunlight is AM1.5G. The sphere is far smaller than the wavelength, and a value for a range is a mean over photon energy.", "The lowest plasmon is taken as the first energy at which ε₁ rises through zero with an ε₂ under 2, or under 5 if that zero is sharp. The strongest peak of energy loss can lie far higher. Over 8 eV ε₁ often grazes zero, so the plasmon can be many eV wide, and another zero could have counted. Its energy hasn't been tested against measurement."], "values": {"unscreened_plasma_energy_of_free_electrons_eV": 5.41, "least_unscreened_plasma_energy_over_polarisations_eV": 5.32, "polarisation_of_plasmon_and_onset": "none, as they are those of the mean ε", "lowest_plasmon_eV": 11.83, "interband_onset_eV": null, "reflectance_percent": {"450 nm": 56, "550 nm": 63, "633 nm": 69, "650 nm": 69}, "permittivity_at_633_nm": {"ε1": -14, "ε2": 26}, "interband_ε2": {"0.5 eV": 115, "0.75 eV": 83, "1 eV": 58, "1.25 eV": 41, "1.5 eV": 37, "2 eV": 25, "3 eV": 18, "5 eV": 17}, "plasmonic_quality_−ε1/ε2_at_633_nm": 0.52, "colour_CIELAB": {"L*": 84, "a*": 3, "b*": 7, "C*": 7}, "sunlight_absorbed_by_an_opaque_piece_percent": 30, "daylight_through_a_10_nm_film_percent": 19, "width_of_hyperbolic_range_eV": 0.0, "absorption_of_a_small_sphere_in_water_um2_per_um3": {"400 to 700 nm": 13, "700 to 1350 nm": 3.0}, "mean_interband_ε2_from_800_to_2500_nm": 62}, "structure": {"cell": {"a": 6.548, "c": 6.589}, "sites": [["Nb", "1a", 0, 0, 0], ["Nb", "1c", 0.5, 0.5, 0], ["Nb", "2e", 0, 0.5, 0.5], ["Nb", "2f", 0, 0.5, 0], ["Nb", "8r", 0.2452, 0.2452, 0.2512], ["Mo", "1b", 0, 0, 0.5], ["Zn", "1d", 0.5, 0.5, 0.5]], "relaxed_in": "r²SCAN", "starting_structure": "a calculated one from the Alexandria database"}, "ground_state": {"method": "r²SCAN", "program": "dft", "energy_above_hull_meV_per_atom": 35, "magnetic_order": "none"}, "notes_on_the_results": {"notes": ["The free electrons' plasma energy is 5.41 eV (5.5 across c and 5.3 along c). With the transitions between bands, the lowest plasmon lies at 11.83 eV, where the mean ε₁ rises through zero and ε₂, with the free electrons' part, is 1.6.", "Up to 8 eV, the mean ε₂ of the transitions between bands has a local peak of 19 at 4.6 eV. It is already over 1 at 0.3 eV, the lowest energy that is looked at, so no onset is given. A clear window, in which it stays under 1 just above the plasmon, is looked for only where the plasmon lies under 5 eV.", "The absorption of a small sphere of it in water has no strong, clear peak between 0.5 and 5 eV, but rises to 30 μm² per μm³ by 5 eV. The sphere's plasmon needs ε₁ near −3.5 and a small ε₂.", "From 3.82 eV to 4.01 eV, ε₁ is negative for one polarisation and positive for another. But to count as hyperbolic it has to be larger in size than ε₂ in both, and no such range is 0.05 eV wide. Within that stretch it comes nearest at 3.92 eV, where ε is 0.20 + 16i across c and −1.3 + 17i along c."]}, "run_times": {"this_property": ["r²SCAN single point with independent-particle optics (16 atoms, 200 k-points, 100-point k-mesh for the optics, 266 bands, k·p interpolation between the k-points): 3.9 min on 4 vCPUs (Intel Xeon)."]}}